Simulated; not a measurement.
{"formula": "Y3CmS6", "space_group": "P2_1/m", "property": "band gap", "method": {"name": "HSE06, without phonons or spin–orbit coupling, but for the values that name the coupling", "program": "dft", "known_error": "We have no test on such magnets, and in our tests on four magnetic dioxides of actinides HSE06 missed the measured gap by 0.3 eV on average."}, "notes": ["That is with the moments along c, and is only an estimate, since a magnet's band edges may be other states in the two methods.", "The remaining notes are on the crystal's structure and ground state.", "Nearly all the compounds of Cm from which the hull is built are copies of like elements' compounds, so a missing competing phase is likelier than usual.", "r²SCAN can choose the wrong magnetic order, or give one to a crystal that really has none."], "structure": {"cell": {"a": 11.057, "b": 3.974, "c": 11.326, "beta": 108.68}, "sites": [["Y", "2e", 0.0634, 0.25, 0.1679], ["Y", "2e", 0.3387, 0.25, 0.9148], ["Y", "2e", 0.8186, 0.25, 0.4972], ["Cm", "2e", 0.4533, 0.25, 0.3077], ["S", "2e", 0.0229, 0.25, 0.388], ["S", "2e", 0.1032, 0.25, 0.9388], ["S", "2e", 0.3866, 0.25, 0.5375], ["S", "2e", 0.5818, 0.25, 0.904], ["S", "2e", 0.6933, 0.25, 0.2491], ["S", "2e", 0.7597, 0.25, 0.7254]], "relaxed_in": "r²SCAN", "starting_structure": "a guess, made by putting other elements into another crystal's structure, with its cell estimated from like compounds, by learned potentials and a fit to DFT's volumes"}, "values": {"band_gap_eV": 1.96, "gap_type": "direct", "valence_top_at": "Γ", "conduction_bottom_at": "Γ", "least_direct_gap_eV": 1.96, "band_gap_with_spin_orbit_eV": 1.94}, "ground_state": {"method": "r²SCAN", "program": "dft", "energy_above_hull_meV_per_atom": 0, "band_gap_eV": 1.49, "band_gap_with_spin_orbit_eV": 1.47, "magnetic_order": "antiferromagnetic"}, "notes_on_the_results": {"notes": ["The gap with spin–orbit coupling is HSE06's, less the 0.02 eV that the coupling takes from the gap in r²SCAN on this structure."]}, "run_times": {"this_property": ["HSE06 single point with band energies (20 atoms, 18 k-points, bands at 3 k-points, spin-polarised): 8.8 min on 16 vCPUs (Intel Xeon).", "PBEsol+U single point (20 atoms, 8 k-points, spin-polarised): 28 s on 4 vCPUs (Intel Xeon).", "HSE06 single point (20 atoms, 18 k-points, spin-polarised): 3.0 min on 16 vCPUs (AMD EPYC).", "Together these used 3.2 vCPU-hours."]}}